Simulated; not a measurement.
{"formula": "ZrO2", "space_group": "Pbca", "property": "point defect", "of": {"defect": "S on O's site", "site": ["O", "8c", 0.1277, 0.7104, 0.3742]}, "method": {"name": "HSE06 supercell at one k-point, with the atoms held where r²SCAN left them after a search in PBEsol, and corrected for its size", "program": "VASP 6.6.1, with our DFT code for the band gap and the permittivities, and pydefect 0.10.1 for the correction"}, "notes": ["No charge more positive than +4 was calculated, though it may reach one, so a level may be missing. An electron that might trap itself beside it wasn't sought. Only the nearest neighbours are listed, so longer bonds may be left out.", "The remaining notes are on the crystal's structure and ground state.", "The gap in r²SCAN is typically 20 to 30% too narrow, by our tests."], "caution": "Some of these results are doubtful; see the notes after them.", "structure": {"cell": {"a": 5.099, "b": 10.092, "c": 5.27}, "sites": [["Zr", "8c", 0.247, 0.1156, 0.0342], ["O", "8c", 0.0021, 0.0222, 0.7388], ["O", "8c", 0.1277, 0.7104, 0.3742]], "relaxed_in": "r²SCAN", "starting_structure": "a calculated one from the Materials Project"}, "values": {"host_band_gap_eV": 5.38, "stable_charges": [4, 2, 0], "further_charges_may_be_stable": true, "transition_levels": [{"charges": "+4/+2", "above_valence_band_eV": 1.74, "below_conduction_band_eV": 3.63}, {"charges": "+2/0", "above_valence_band_eV": 1.98, "below_conduction_band_eV": 3.39}]}, "ground_state": {"method": "r²SCAN", "program": "our DFT code", "energy_above_hull_meV_per_atom": 13, "magnetic_order": "none"}, "notes_on_the_results": {"notes": ["Charges from +4 to −2 were calculated, in a supercell of 96 atoms whose images lie 10.5 Å apart. There, at one mean-value k-point, away from Γ, VASP relaxed 24 defect structures with PBEsol, and then, with r²SCAN, the best at each charge that the defect held. A relaxation stops, often at its first step in the second functional, once it is predicted to gain under 4 meV more in the first or 8 meV in the second, and that gain is counted. One that runs out of steps may have up to 50 meV left. The size correction (after Kumagai and Oba) uses a static permittivity of 22 to 28 by axis. Of two sites it is on the one that is lowest at a charge of 0, by 0.80 eV in PBEsol. Its other charges were started only there, and on another site its levels may differ.", "VASP then ran HSE06 on five of the defect's structures and on the perfect cell, with the atoms held. Those are the states that were stable in r²SCAN or might become so, and the hybrid hasn't tested any other charge. The valence-band top is the perfect cell's highest level, moved by r²SCAN's step from its k-point to the true top, and the gap of 5.4 eV is HSE06's by our DFT code.", "As the Fermi level rises through the gap, the defect's charge goes from +4 to +2, then 0. (+4/+2) lies 1.74 eV above the valence-band top and 3.63 eV below the conduction-band bottom. It takes more than one electron at once (negative U), and there the charge +3 lies 0.93 eV higher. (+2/0) lies 1.98 eV above the valence-band top and 3.39 eV below the conduction-band bottom. It takes more than one electron at once (negative U), and there the charge +1 lies 0.47 eV higher. No negative state was found to be stable in the gap.", "Counting from the valence-band top, the study from r²SCAN's energies, in the same gap, has (+4/+2) at 1.62 eV; (+2/0) at 1.90 eV.", "At a charge of 0, it has 3 Zr at 2.38 to 2.52 Å and 5 O at 2.63 to 2.88 Å, where O had 3 Zr at 2.05 to 2.19 Å and 5 O at 2.54 to 2.98 Å, and lies 0.4 Å off the site. At a charge of +2, it has 1 O at 1.71 Å, where O had 3 Zr at 2.05 to 2.19 Å (of which 3 Zr are now 2.39 to 2.89 Å away), and lies 0.7 Å off the site. At a charge of +4, it has 2 O at 1.59 Å, where O had 3 Zr at 2.05 to 2.19 Å (of which 3 Zr are now 2.43 to 3.62 Å away), and lies 1.3 Å off the site, and one Zr atom has moved 0.7 Å away from the defect's site.", "At a charge of +4, HSE06 leaves a force of 1.0 eV/Å, net of any in the perfect cell, on an atom, so that state might gain up to some tenths of an eV by relaxing.", "HSE06 often makes so wide a gap too narrow, by a few tenths of an eV or, in the widest, by over 2 eV, so levels may lie further from one edge or both than is given, and one just inside the true gap may be missed.", "The remaining notes are on the crystal's structure and ground state.", "The crystal lies 13 meV per atom above another structure of this formula, a measured one (COD 2300296) in space group P2_1/c."], "on_the_method": {"known_error": "This sort of defect wasn't checked systematically, but donors' levels deeper than 0.1 eV were 0.3 eV from measured ones on average, and anion vacancies' 0.5 eV."}}, "run_times": {"this_property": ["Our DFT code, r²SCAN single point (24 atoms, 48 k-points): 15 s on 4 vCPUs (AMD EPYC).", "Our DFT code, HSE06 single point with band energies (24 atoms, 18 k-points, bands at 3 k-points): 66 s on 16 vCPUs (AMD EPYC).", "Our DFT code, r²SCAN single point with band energies (24 atoms, 64 k-points, bands at 4 k-points): 18 s on 4 vCPUs (AMD EPYC).", "Our DFT code, r²SCAN DFPT Γ-point phonons, permittivity and Born charges with their ground state (24 atoms, 48 k-points, further k-points of its own for the field's response): 71 s on 16 vCPUs (AMD EPYC).", "pydefect, finite-size charge corrections, 28 runs: 2 to 3 s each on 4 vCPUs (AMD EPYC), summing to 57 s.", "Its runs, timed or not, include those on the perfect crystal, and the semilocal search for the defect's structures."]}}